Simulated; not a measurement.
{"formula": "CdSnF6", "space_group": "R-3", "property": "effective masses", "method": {"name": "r²SCAN without spin–orbit coupling or phonons, as the bare bands' conductivity masses, averaged over each edge's carriers at 300 K", "program": "The DFT code and BoltzTraP2 26.3.1", "known_error": "We have no test on bands as narrow as its holes', whose masses depend strongly on the functional, and whose real carriers often hop as small polarons, while in our tests the electrons' masses of 12 semiconductors were 8% off HSE06's."}, "notes": ["A carrier's mass is the harmonic mean over directions.", "The distance to the next band is the least at one k-point, among the states within 0.1 eV of the edge.", "The remaining notes are on the crystal's structure and ground state.", "The gap of a halide in r²SCAN is typically 25 to 35% too narrow, by our tests."], "structure": {"cell": {"a": 5.287, "c": 14.849}, "sites": [["Cd", "3a", 0, 0, 0], ["Sn", "3b", 0, 0, 0.5], ["F", "18f", 0.0158, 0.3109, 0.5775]], "relaxed_in": "r²SCAN", "starting_structure": "a calculated one from the Materials Project"}, "values": {"electron_mass_mₑ": 0.54, "electron_masses_by_direction_mₑ": {"in the ab plane": 0.56, "along c": 0.5}, "electron_density_of_states_mass_mₑ": 0.53, "effective_density_of_conduction_states_at_300_K_per_cm3": 9.7e+18, "conduction_bottom_at": "Γ", "distance_to_the_next_conduction_band_eV": "over 5", "hole_mass_mₑ": 4.4, "hole_masses_by_direction_mₑ": {"in the ab plane": 5.0, "along c": 3.5}, "hole_density_of_states_mass_mₑ": 18, "effective_density_of_valence_states_at_300_K_per_cm3": 2e+21, "valence_top_at": "Γ", "distance_to_the_next_valence_band_eV": 0.0}, "ground_state": {"method": "r²SCAN", "program": "dft", "energy_above_hull_meV_per_atom": 0, "magnetic_order": "none"}, "notes_on_the_results": {"notes": ["Electrons, whose edge lies at Γ: 0.56 mₑ in the ab plane and 0.50 along c, with a harmonic mean of 0.54. Their density-of-states mass, with all bands and valleys, is 0.53 mₑ. At the edge's own wavevector, the next band lies 5.36 eV higher. Among the states within 0.1 eV of the edge, that vertical distance falls to about 5.06 eV.", "Two bands meet at the valence top."]}, "run_times": {"this_property": ["r²SCAN single point with band energies (8 atoms, 98 k-points, bands at 78 k-points): 7 s on 4 vCPUs (AMD EPYC).", "r²SCAN single point with band energies, 4 runs (8 atoms, 98 k-points): from 4 s to 8 s (both of those: bands at 320 k-points) on 16 vCPUs (AMD EPYC), summing to 25 s.", "BoltzTraP2, band interpolation and Boltzmann transport (8 atoms, 5 bands, 602 irreducible k-points): 12 s on 4 vCPUs (AMD EPYC).", "Together these used 7.9 vCPU-minutes."]}}